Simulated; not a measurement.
{"what": "One Ar atom of 25 eV hits aminated monoclinic HfO₂(001), with 3.8 bridging NH₂ and 3.8 bridging OH per nm², after adding 7.6 HF per nm², along the normal, as an ion from a plasma would", "aimed_at": "a point 0.1 Å from the highest Hf atom", "series": "Other records change one of the energy, the projectile, the angle, the aim and the surface.", "method": "Born–Oppenheimer dynamics on r²SCAN forces from plane-wave PAW DFT in VASP, at a cutoff of 400 eV, with the PAW files H_GW, N_GW_new, O_GW_new, Hf_sv_GW, F_GW_new and Ar_GW, the Γ point, Gaussian smearing of 0.08 eV and no dipole correction. Our script moved the atoms by velocity Verlet, with a varying time step. The slab was relaxed in r²SCAN, to forces of 0.03 eV/Å, and starts at rest, with no thermal or zero-point motion. The Ar arrives as a neutral atom with 25 eV far from the surface, and stands for an ion that has been neutralised on its way in. The atoms at the slab's back are on weak springs, with friction and a mass of at least 16 daltons, so that they take up the shock as a deep solid would. Atoms over 4.1 Å to the side of the first contact have a weaker friction, which takes up what would have spread sideways, unless the projectile has touched them or they're off their sites. Spin-polarised states are tried as atoms come loose. They're also tried every 70 steps while a bond is broken. From 113 fs on, up to 32 more trials come every four steps while a recoil of B, C, N, O, S, Se, Mo or W that has been torn from its bonds has no moment, or has come back with a high spin (when a lower one is tried), and up to 20 of them every ten steps while a bond is broken and there's no spin. A torn recoil counts as loose. If a trial's state is lower, and the atom or group that gains the moment is loose, that gets the difference back as motion, having been pulled back by too high a state. Otherwise the difference is lost. Whatever comes clear of the slab is taken out of the cell, and its energy is corrected for the rest of its way by calculating it and the slab apart. The run ends 60 fs after the last atom had 1 eV or was on its way out, or at a limit of time or steps. It goes on for up to 510 fs after the hardest collision while a halogen, or a projectile heavier than He, is driven in and most of the energy is potential, since it may then rebound. If a bond has changed, an atom other than H is over 2 Å from its place, or the slab has gained or lost an atom, it's then relaxed with its back held, which is a sudden quench. In the energy's account and the table of steps, what can't get away counts as it was when taken out.", "surface": "The slab was cut from the bulk crystal, with 4 trilayers, of which the lowest is held. NH₃ was split on it, at places that were sought with the learned potential PET-MAD and ranked in r²SCAN+rVV10. Its back has the same ending, which is held too. The modified layer is the lowest of 18,672 structures that a search on learned potentials tried, of which r²SCAN+rVV10 in our DFT code relaxed and ranked the best. It needn't be the form that a plasma leaves. The cell is Hf₃₂N₈O₆₄F₈H₃₂, over 106 Å², and 14.8 Å thick. Here only 36 atoms count as its back, and the rest are free. Before the impact, as judged by distance, 8 of the cell's 8 F atoms are already bonded to the host, and these molecules or ions lie loose on it: 2 NH₃ and 2 NH₄.", "known_errors": "This is one trajectory, and no yield or mean. The first collision changes smoothly with the aim and the energy, but what leaves and what damage stays can change wholly with a shift of a few tenths of an Å, as a real surface's vibrations would bring. The surface is undamaged, where one under a plasma is soon disordered. The electrons stay in their ground state, so an ion's neutralisation energy and any heating of the electrons are left out. Along the part of its path that lies no more than 1 Å outside the slab, Lindhard and Scharff's formula puts the projectile's loss to them at 2.4 eV (9% of its energy), which is only a rough guide for so slow an atom, and ignores the slab's gap, which should lessen it. The usual cells' sizes and frictions were tested with the learned potential NEP89 and a ZBL repulsion, on 780 impacts of Ar at 25 to 75 eV on 13 surfaces, against cells of about 800 to 1,500 atoms, which for the amorphous ones were wider but no deeper. The projectile's fate was the same in 97%, and the energy that it kept differed by a mean 0.4% of the impact's. Where either cell lost an atom off its top, both lost as many in about 70%. The counts of broken bonds differed by 28% of their mean. This sort of impact hasn't been checked against measurements.", "doubts": ["Some of these results are doubtful; see the notes after them."], "depths": "Depths count down from the host's top, which is the highest atom of its own elements in the slab at rest, outside any loose molecule, and are negative above that. Bonds are judged by distance.", "first_atoms_near_the_line_of_flight_in_r²SCAN": [{"atom": "H", "depth_Å": -2.42, "off_the_line_by_Å": 1.88, "bonded_to": "1 N", "its_shortest_bond_Å": 1.02, "Bader_charge_e": 0.47}, {"atom": "H", "depth_Å": -2.14, "off_the_line_by_Å": 1.77, "bonded_to": "1 N", "its_shortest_bond_Å": 1.03, "Bader_charge_e": 0.54}, {"atom": "F", "depth_Å": -1.01, "off_the_line_by_Å": 0.67, "bonded_to": "1 Hf", "its_shortest_bond_Å": 1.94, "Bader_charge_e": -0.74}, {"atom": "Hf", "depth_Å": 0.83, "off_the_line_by_Å": 0.1, "bonded_to": "5 O and 2 F", "its_shortest_bond_Å": 1.99, "Bader_charge_e": 2.71}], "outcome_in_r²SCAN": "The Ar is reflected, and keeps 1.70 eV (6.8% of its energy). Knocked clear, but too slow to get away: F, NH₃ (loose before the impact) and NH₃ (loose before the impact). Once relaxed, atoms of the slab that have moved by over 1 Å: 1 H (it began 0.1 Å beneath the host's top). The furthest move is 1.92 Å. Bonds between its remaining atoms that are broken: none. New ones: none.", "the_trajectory_in_r²SCAN": {"fs": 380, "steps": 285, "the_projectile's_greatest_depth_Å": -1.07, "its_closest_approaches_Å": {"F": 1.6, "H": 1.98, "Hf": 2.13, "N": 2.64, "O": 2.37}, "falls_to_a_lower_electronic_state": ["0.01 eV at 230 fs, of which 0.01 went back into motion"], "what_came_clear": [{"what": "F", "through": "the top", "clear_after_fs": 243, "from_depths_Å": [-1.0], "lacks_along_the_normal_to_get_away_eV": 2.65, "kinetic_energy_sideways_eV": 0.4, "cost_of_the_rest_of_its_way_when_taken_out_eV": 3.15}, {"what": "Ar", "through": "the top", "clear_after_fs": 258, "kinetic_energy_far_away_eV": 1.7, "degrees_from_the_normal": 7, "turned_by_degrees": 173, "cost_of_the_rest_of_its_way_when_taken_out_eV": 0.01}, {"what": "NH₃ (loose before the impact)", "through": "the top", "clear_after_fs": 321, "from_depths_Å": [-2.8, -2.1, -3.7, -2.4], "degrees_from_the_normal_then": 38, "kinetic_energy_of_spinning_and_vibrating_then_eV": 0.05, "note": "It was taken out together with another NH₃, though on a wide surface they'd be over 6 Å apart. The rest of their way, as a pair, costs 0.19 eV, and whether they get away was judged by their common motion along the normal, which is 0.01 eV short."}, {"what": "NH₃ (loose before the impact)", "through": "the top", "clear_after_fs": 321, "from_depths_Å": [-2.8, -2.1, -3.7, -2.4], "degrees_from_the_normal_then": 24, "kinetic_energy_of_spinning_and_vibrating_then_eV": 0.05, "note": "It was taken out together with another NH₃, though on a wide surface they'd be over 6 Å apart. The rest of their way, as a pair, costs 0.19 eV, and whether they get away was judged by their common motion along the normal, which is 0.01 eV short."}], "greatest_kinetic_energy_of_one_of_the_slab's_atoms_eV": {"O": {"in_the_trajectory": 3.54, "from_a_head-on_collision_of_two_free_atoms": 20.42}, "Hf": {"in_the_trajectory": 1.76, "from_a_head-on_collision_of_two_free_atoms": 14.94}, "N": {"in_the_trajectory": 0.38, "from_a_head-on_collision_of_two_free_atoms": 19.22}, "H": {"in_the_trajectory": 0.24, "from_a_head-on_collision_of_two_free_atoms": 2.4}, "F": {"in_the_trajectory": 11.6, "from_a_head-on_collision_of_two_free_atoms": 21.84}}, "where_the_energy_is_at_the_end_eV": {"the_motion_of_all_that_left": 2.94, "the_motion_of_all_that_stayed": 5.42, "potential_energy": 11.32, "taken_up_by_friction": 6.19, "lost_in_changes_of_electronic_state": 0.0, "lost_by_the_total's_error": -0.86}, "some_steps": {"columns": ["fs", "the projectile's depth, Å", "its kinetic energy, eV", "its nearest atom, Å", "the slab's kinetic energy, eV", "the potential energy, eV"], "rows": [[1.2, -5.62, 25.02, "H 3.00", 0.0, -0.02], [7.1, -4.97, 25.01, "H 2.63", 0.0, -0.01], [13.0, -4.32, 24.91, "H 2.40", 0.0, 0.09], [18.9, -3.67, 24.55, "H 2.27", 0.02, 0.43], [24.9, -3.03, 23.22, "H 2.04", 1.66], [31.0, -2.42, 17.34, "F 1.67", 1.42, 6.24], [33.6, -2.2, 13.3, "F 1.60", 3.77, 7.96], [40.5, -1.76, 7.3, "F 1.94", 11.78, 5.94], [84.1, -1.39, 1.34, "F 2.40", 13.11, 10.58], [148.6, -3.19, 1.72, "H 2.54", 9.43, 13.1], [213.1, -5.02, 1.69, "H 2.85", 7.7, 13.64], [257.8, -6.29, 1.71, "H 3.39", 7.26, 12.23], [298.3, null, null, null, 6.48, 12.17], [380.4, null, null, null, 5.42, 11.32]]}}, "the_hardest_collision": {"about": "The step with the greatest force on the projectile, before anything had left. Its potential energy counts from the slab at rest and the projectile far away, and is a single point in each method on r²SCAN's structures.", "fs": 33.6, "depth_Å": -2.2, "nearest_atom": "F", "distance_Å": 1.6, "r²SCAN_force_eV_per_Å": 23.8, "the_projectile's_kinetic_energy_eV": 13.3, "potential_energy_eV": {"r²SCAN": 7.96, "r²SCAN+rVV10": 7.79, "PBEsol": 7.46, "RPBE": 8.54}, "the_methods'_spread": "1.08 eV, which is 4% of the impact's energy", "potential_energy_in_tests_eV": {"r²SCAN with a cutoff of 600 eV": 7.9}}, "afterwards": {"about": "The slab was relaxed in r²SCAN to forces of 0.07 eV/Å, which can leave a few tenths of an eV of strain. The lasting energy is that of this slab, and of each atom or group that was taken out, relaxed and at rest, over the untouched slab's and the free projectile's. The other methods' are single points on r²SCAN's structures.", "methods_on_its_sign": "they agree", "starting_places_with_no_like_atom_within_1_Å": "2 N, 1 F and 7 H", "the_furthest_moves_of_over_1_Å": ["H from 2.23 -0.56 -0.05 to 0.97 -1.98 0.28"]}, "starting_structure": {"about": "36 atoms at and beneath the first contact, relaxed in r²SCAN. All places are in Cartesian Å, with x and y from the aim, and z from the host's top. The line of flight crosses x = y = 0 at z = -0.83.", "cell": [[10.179, 0.0, 0.0], [0.0, 10.368, 0.0], [0.0, 0.0, 28.8]], "r²SCAN_gap_on_these_k-points_eV": 4.26, "atoms": ["H -0.42 2.27 3.70", "N -0.79 2.45 2.77", "N -0.79 -2.71 2.77", "H -0.35 3.32 2.43", "H -0.36 -1.85 2.42", "H -2.43 -2.54 2.37", "H -2.43 2.63 2.37", "H -0.43 -3.45 2.15", "H -0.43 1.72 2.14", "H -3.44 -1.83 1.12", "F 0.49 0.45 1.01", "H 3.52 1.08 0.93", "F 4.10 -1.81 0.18", "F -0.96 3.43 0.14", "F -0.96 -1.76 0.14", "O 3.34 0.87 0.00", "O -1.82 0.93 -0.02", "H 2.23 -0.56 -0.05", "H -2.50 0.20 -0.05", "O -3.41 -1.20 -0.58", "O 1.69 -1.18 -0.61", "O 1.69 4.01 -0.61", "Hf -0.09 -0.03 -0.83", "Hf -2.26 2.54 -1.34", "Hf -2.26 -2.65 -1.34", "Hf 2.86 2.46 -1.34", "Hf 2.86 -2.73 -1.34", "O 1.11 1.43 -1.58", "O 1.11 -3.76 -1.58", "O -3.98 1.41 -1.58", "O -0.67 -1.51 -2.30", "O -0.67 3.67 -2.30", "O -1.17 0.98 -2.55", "O 2.12 -2.04 -3.21", "Hf 0.39 2.08 -3.50", "Hf -1.78 -0.52 -3.93"]}, "notes_on_the_results": {"doubts": ["The total energy rose by up to 0.86 eV (3% of the impact's energy).", "The F that was too slow to get away was taken out all the same, so the slab afterwards lacks it.", "The NH₃ that was too slow to get away was taken out all the same, so the slab afterwards lacks it."]}, "run_times": ["r²SCAN relaxation in VASP, 2 runs (144 atoms): 2,847 to 3,719 s each on 32 vCPUs (AMD EPYC).", "single points of a free atom or molecule in VASP, in several spin states (r²SCAN), 6 runs (1 to 8 atoms): 32 to 249 s each on 16 vCPUs (AMD EPYC, Intel Xeon).", "a leg of a r²SCAN trajectory in VASP, 9 runs (145 atoms): 1,504 to 8,275 s each on 32 vCPUs (AMD EPYC, Intel Xeon).", "single points in VASP (r²SCAN, r²SCAN+rVV10, PBEsol, RPBE), 3 runs (135 to 145 atoms): 393 to 639 s each on 32 vCPUs (AMD EPYC).", "single points of a free atom or molecule in VASP, in several spin states (r²SCAN, r²SCAN+rVV10, PBEsol, RPBE), 4 runs (1 to 4 atoms): 54 to 267 s each on 16 vCPUs (AMD EPYC).", "r²SCAN relaxation in VASP, after an impact (135 atoms): 5,699 s on 32 vCPUs (Intel Xeon).", "r²SCAN relaxation in VASP, after an impact, 2 runs (4 atoms): 77 to 89 s each on 4 vCPUs (Intel Xeon).", "r²SCAN single point in VASP, with Bader's charges by critic2 (144 atoms): 312 s on 32 vCPUs (Intel Xeon).", "single point in VASP (r²SCAN), 2 runs (144 to 145 atoms): 361 to 2,517 s each on 32 vCPUs (Intel Xeon)."]}